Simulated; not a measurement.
{"formula": "Sc2CoNi3", "space_group": "P6_3/mmc", "property": "orbital make-up of the electronic states", "method": {"name": "r²SCAN, with Löwdin's projections of the states", "program": "our DFT code", "known_error": "In our tests on 61 crystals, our DFT code and VASP agreed within 0.05 eV on a centre and 1 point on a share nine times in ten, but another choice of orbitals often changes a share by 10 to 60% of itself, and typically moves a centre by 0.1 eV, or by 0.3 for an early metal's d and 0.7 for a metal's p."}, "notes": ["Our DFT code projects the states on free atoms' orbitals, made orthogonal by Löwdin's method, and our own script averages over energy, so counts and shares are approximate.", "A shell's centre is the mean energy of the middle 80% of its filled states, over all its element's atoms, and its marks are the means around their 10% and 90% points. Its count includes its share of the bonds, so a formally empty shell has one too.", "Energies are from the Fermi level, and states are counted down to −12 eV, or −17 for Sc 3d. A shell may have gaps between its marks, so its centre is a mean and needn't be a level. Weight in a distant band can pull a mark far out, and the centre too.", "Densities of states are of both spins, and are converged to about 5%, except beside narrow peaks and in dips. Those at the Fermi level are averaged over about 0.1 eV, so beside a steep edge they take in its tail.", "The rest of the states lies in shells that aren't named, such as most elements' outer s, or in no orbital, as between the atoms. Most metals' empty p shells aren't projected on, so their neighbours' counts and shares take in part of that weight.", "The d shell of Sc is wide enough to take in part of the neighbours' states, so its weight in the filled states and at the Fermi level can be too high.", "The remaining notes are on the crystal's structure and ground state.", "r²SCAN puts the magnetic metals Cr, Fe and Co too low in energy beside many of their compounds, so one that has been made can seem unstable, most of all where that element is among its competing phases.", "r²SCAN can give a metal moments that are too large, or that the real one lacks, and can choose the wrong order."], "caution": "The crystal's structure or ground state is in some doubt; see the notes after the results.", "structure": {"cell": {"a": 4.898, "c": 7.855}, "sites": [["Sc", "4f", "1/3", "2/3", 0.0615], ["Co", "2a", 0, 0, 0], ["Ni", "6h", 0.8327, 0.6654, 0.25]], "relaxed_in": "r²SCAN", "starting_structure": "a calculated one from the Alexandria database"}, "values": {"filled_shells": {"Sc 3d": {"electrons_per_atom": 2.0, "centre_eV": -2.23, "lower_mark_eV": -4.4, "upper_mark_eV": -0.4}, "Co 3d": {"electrons_per_atom": 7.8, "centre_eV": -2.5, "lower_mark_eV": -4.1, "upper_mark_eV": -0.6}, "Ni 3d": {"electrons_per_atom": 8.8, "centre_eV": -2.18, "lower_mark_eV": -3.6, "upper_mark_eV": -0.8}}, "states_at_the_fermi_level_per_eV_per_atom": 0.6, "mean_states_per_eV_per_atom_in_ranges_from_the_fermi_level": {"−1.5 to 0 eV": 1.3, "−0.3 to 0 eV": 0.96, "0 to 0.3 eV": 0.53, "0 to 1.5 eV": 1.02}, "shares_at_the_fermi_level_percent": {"Ni 3d": 38, "Sc 3d": 23, "Co 3d": 20, "the rest": 19}, "states_at_the_fermi_level_per_eV_per_atom_of_its_element": {"Sc 3d": 0.4, "Co 3d": 0.73, "Ni 3d": 0.45}}, "ground_state": {"method": "r²SCAN", "program": "our DFT code", "energy_above_hull_meV_per_atom": 45, "magnetic_order": "antiferromagnetic"}, "notes_on_the_results": {"notes": ["Within 1.5 eV of the Fermi level the density of states, per eV and atom and averaged over about 0.1 eV, is highest (1.91) at −1.05 eV. Within 1.5 eV of the Fermi level it is lowest (0.51) at +0.10 eV.", "The remaining notes are on the crystal's structure and ground state.", "In its magnetic order, a distortion strains the crystal by up to 0.7% and shifts atoms by up to 0.05 Å, which is averaged out in the structure that is given."]}, "run_times": {"this_property": ["Our DFT code, r²SCAN single point with density of states (24 atoms, 140 k-points, 1,008-point k-mesh for the density of states, spin-polarised): 5.8 min on 16 vCPUs (Intel Xeon)."]}}